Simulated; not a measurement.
{"material": "amorphous Si₈₇Ba₁₃ oxynitride with 55% N", "nominal_atomic_percent": {"Ba": 5.27, "N": 32.7, "O": 26.76, "Si": 35.27}, "how_its_cells_were_made": "The learned potential PET-MAD-S 1.6 cooled 6 melts of about 100 atoms (starting temperature 3700 to 4000 K) at 82 to 87 K/ps, with its pressure corrected to DFT's, to 45% of their starting temperature, and then to 300 K in a few ps. VASP, in r²SCAN+rVV10 without spin, then relaxed each glass's atoms and volume at 0 K. Springs kept the hot anions from pairing. So fast a quench leaves more disorder than a real glass has, and the composition may really crystallise or unmix.", "cell": "Number 3 of 6. One cell's values scatter about the glass's.", "atoms_in_the_cell": {"Ba": 5, "N": 32, "O": 27, "Si": 35}, "structure": {"method": "A learned potential's quench, last relaxed in r²SCAN+rVV10 by our DFT code.", "cubic_cell_side_angstrom": 10.897, "positions_angstrom": {"Ba": [[7.18, 9.16, 6.01], [2.56, 8.96, 0.08], [5.64, 0.31, 3.71], [8.62, 2.06, 8.08], [4.25, 4.72, 3.21]], "N": [[4.25, 7.4, 9.9], [1.75, 4.96, 2.82], [7.68, 5.35, 1.3], [2.16, 3.66, 5.6], [10.06, 8.91, 4.07], [4.81, 2.49, 5.05], [3.05, 3.58, 8.06], [0.41, 10.52, 9.64], [2.72, 1.1, 6.59], [10.47, 1.58, 10.84], [1.99, 0.48, 0.92], [10.42, 6.63, 2.43], [0.53, 7.36, 6.04], [7.92, 3.96, 3.81], [0.46, 7.9, 8.71], [2.46, 1.71, 3.59], [4.48, 4.97, 6.07], [7.52, 4.09, 9.61], [8.88, 2.57, 2.09], [2.11, 1.96, 9.44], [10.84, 4.32, 0.67], [2.71, 3.16, 0.88], [9.49, 6.35, 10.34], [8.9, 6.5, 4.91], [2.7, 6.24, 7.64], [2.23, 9.24, 7.59], [6.39, 6.17, 3.69], [7.01, 10.72, 8.13], [6.91, 4.76, 6.17], [10.57, 2.63, 4.59], [6.24, 9.29, 10.08], [4.82, 3.25, 10.19]], "O": [[0.57, 2.58, 2.16], [4.18, 10.74, 8.59], [5.97, 7.38, 6.97], [10.59, 4.76, 6.25], [1.2, 6.71, 0.78], [4.49, 1.42, 1.59], [8.08, 1.29, 4.6], [5.83, 7.41, 1.24], [8.54, 10.79, 10.2], [1.69, 9.52, 4.84], [0.48, 2.51, 7.27], [2.37, 7.37, 3.35], [5.91, 2.93, 7.66], [10.67, 9.88, 6.77], [8.09, 7.86, 2.58], [4.6, 10.07, 5.98], [1.2, 9.24, 2.34], [6.35, 2.98, 1.56], [9.91, 9.95, 1.28], [5.95, 0.96, 10.41], [9.32, 6.47, 7.6], [10.8, 0.42, 3.34], [3.77, 9.64, 2.96], [8.8, 8.61, 8.85], [6.95, 6.73, 9.94], [2.88, 5.06, 10.1], [5.19, 5.3, 8.5]], "Si": [[10.06, 6.28, 6.17], [5.43, 2.17, 0.46], [0.63, 9.58, 8.22], [10.55, 6.03, 0.74], [7.89, 5.51, 10.46], [0.27, 8.97, 5.44], [3.5, 10.45, 7.06], [2.86, 1.62, 1.73], [2.07, 2.22, 7.77], [1.27, 6.5, 2.5], [9.77, 7.29, 8.93], [7.5, 5.38, 4.67], [2.98, 4.69, 6.81], [1.43, 3.99, 1.56], [6.94, 6.72, 2.22], [8.87, 2.5, 3.93], [2.43, 9.02, 3.45], [5.55, 3.55, 6.13], [1.65, 7.55, 7.44], [9.99, 10.84, 10.81], [3.1, 3.4, 9.93], [0.47, 3.42, 5.86], [5.72, 5.86, 6.87], [3.69, 6.08, 9.13], [10.18, 2.79, 1.08], [0.74, 1.76, 3.58], [1.22, 1.02, 10.45], [9.36, 7.41, 3.49], [5.77, 7.7, 10.48], [5.67, 10.73, 9.21], [7.71, 9.7, 9.3], [3.14, 2.16, 5.21], [5.94, 3.85, 9.06], [10.67, 9.85, 2.72], [7.67, 3.82, 2.11]]}}, "density": {"method": "The volume that VASP's r²SCAN+rVV10 gave after the learned potential's quench.", "known_error": "It was 4% from the measured density (root mean square) in 45 oxide glasses and dense films.", "g_per_cm3": 3.27}, "thermal_conductivity": {"method": "Calculated by the harmonic theory of Allen and Feldman, in r²SCAN+rVV10 without spin, by our plane-wave PAW DFT code. That relaxed the cell's atoms again at its volume, to 0.003 eV/Å, and found its force constants by perturbation theory, at 500 eV and Γ. They were interpolated to 4×4×4 wavevectors, with the long-ranged forces of the Born charges. A mode's diffusivity sums its couplings to the others by the heat flux, and we gave that sum's delta function a Gaussian's standard deviation of 1.6 meV, which is four spacings of the lower half of the modes. The modes have Bose–Einstein statistics, and the structure is frozen at every temperature. Anharmonicity, the long free paths of sound waves, any electrons' heat and a film's interfaces are left out.", "known_error": "It usually reads low, and it failed its check on films. For about 55 bulk oxide glasses at room temperature, it gave a median 0.8 of the measured value, and 0.65 to 1.1 for eight in ten. About a quarter of those were measured as diffusivities, which we multiplied by our own heat capacities. For 19 oxide and nitride films the median was 0.8 too, but that range was 0.5 to 1.6, and it predicted the changes between one laboratory's films no better than assuming none. In–Zn and In–Ga–Zn oxides read 0.45 to 0.75, and no oxide of Hf or Zr could be checked. Other temperatures are nearly unchecked, and the cold values can be much lower still, as Si₃N₄'s was at 100 K.", "at_300_k_w_per_m_k": 0.887, "along_x_y_and_z_at_300_k_w_per_m_k": [0.846, 0.905, 0.91], "by_temperature_w_per_m_k": {"100 K": 0.36, "150 K": 0.552, "200 K": 0.697, "250 K": 0.805, "300 K": 0.887, "400 K": 0.999, "500 K": 1.07, "600 K": 1.11}}, "dielectric_response": {"method": "Perturbation theory in r²SCAN+rVV10 by our DFT code, on a shifted 2×2×2 mesh, with the ions' part from the harmonic modes at Γ. One soft mode can dominate that part in a cell.", "known_error": "These weren't themselves checked against measurements. In 356 oxide cells both constants were a median 2% above those of a method in VASP, whose static constant erred by about 25% against measured oxides. That one was 1.6 to 1.8 times too high for five of nine films with much La or Zr, and only 0.4 to 0.6 of the four highest measured constants, those of Nb₂O₅, SrTa₂O₆, LaLuO₃ and a bismuth borate.", "electronic_dielectric_constant": 3.28, "static_dielectric_constant": 8.35, "mean_born_charges_e": {"Ba": 2.72, "N": -2.27, "O": -1.92, "Si": 3.16}}, "run_times": ["r²SCAN+rVV10 relaxation, perturbation theory with a field and Allen–Feldman sums in our DFT code (99 atoms): 330 s on 16 vCPUs (AMD EPYC)."]}